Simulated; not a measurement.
{"formula": "Cs3TiCl7", "space_group": "P4/mbm", "property": "band gap", "method": {"name": "HSE06, without phonons or spin–orbit coupling, but for the values that name the coupling", "program": "dft", "known_error": "We have no test on such crystals, and in our tests on other compounds of early transition metals HSE06 was usually wider than the measured gap, mostly an edge of absorption, by 0.4 to 1.0 eV."}, "values": {"band_gap_eV": 3.07, "gap_type": "direct", "valence_top_at": "Γ", "conduction_bottom_at": "Γ", "least_direct_gap_eV": 3.07, "band_gap_with_spin_orbit_eV": 3.03}, "structure": {"cell": {"a": 9.866, "c": 7.158}, "sites": [["Cs", "2a", 0, 0, 0], ["Cs", "4h", 0.178, 0.678, 0.5], ["Ti", "2d", 0, 0.5, 0], ["Cl", "2b", 0, 0, 0.5], ["Cl", "4g", 0.1675, 0.6675, 0], ["Cl", "8k", 0.3817, 0.8817, 0.2326]], "relaxed_in": "r²SCAN+rVV10", "starting_structure": "a calculated one from the Alexandria database"}, "ground_state": {"method": "r²SCAN+rVV10", "program": "dft", "energy_above_hull_meV_per_atom": 32, "band_gap_eV": 2.06, "magnetic_order": "none"}, "notes_on_the_results": {"notes": ["The gap with spin–orbit coupling is HSE06's, less the 0.04 eV that the coupling takes from the gap in r²SCAN on this structure."]}, "run_times": {"this_property": ["HSE06 single point with band energies (22 atoms, 16 k-points, bands at 1 k-point): 22 s on 32 vCPUs (Intel Xeon).", "r²SCAN single point, 2 runs (22 atoms): 18 s (16 k-points) and 31 s (54 k-points) on 4 vCPUs (Intel Xeon).", "r²SCAN single point with band energies (22 atoms, 16 k-points, bands at 31 k-points): 30 s on 16 vCPUs (Intel Xeon).", "r²SCAN single point with band energies (22 atoms, 16 k-points, bands at 10 k-points): 37 s on 4 vCPUs (Intel Xeon).", "r²SCAN+SOC single point with band energies (22 atoms, 16 k-points, with a search for the band edges over many further k-points): 29 s on 16 vCPUs (Intel Xeon).", "Together these used 33 vCPU-minutes.", "Of these, the runs added for a study of the band edges with spin–orbit coupling (methods run: r²SCAN, r²SCAN+SOC) used 21 vCPU-minutes.", "A calculation may also rest on runs that weren't added for it."]}}